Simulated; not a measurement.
{"material": "amorphous SiO₂/largely crystalline HfO₂ with an oxide layer of 75% Rb and 25% Ta", "family": "dipole layers between amorphous silica and largely crystalline hafnia", "design": {"dopant": "Ta", "codopant": "Rb", "share": 75}, "added_cations_1e14_per_cm2": {"Rb": 5.44, "Ta": 1.81}, "method": "Learned potentials made this structure. NEP89 quenched the two films, and PET-MAD relaxed them, and then, with every mass set to 25 u, melted the middle of the stack at 5000 K, held it at 3200 K for 4.5 ps, cooled it to 1400 K in 9 ps and then to 100 K, and relaxed it. r²SCAN at 500 eV (PAW, Γ point, dipole correction) then relaxed it for up to 12 steps, towards 0.12 eV/Å. Atoms tagged 0 stayed where the potentials put them, and those tagged 2 moved as one body. The undoped stacks' and crystalline oxides' values were calculated beforehand in the DFT code, with the same PAW files. A threshold shift is the vacuum step of a blank, which is the same stack with a layer of HfO₂, less this stack's.", "check_against_measurements": "This method missed its check: for six elements, differences between mean shifts were 0.32 V off, where 0.25 was allowed and predicting no change gives 0.44. That supports a large change's direction, and not its size. The other quantities are unchecked. No measured shift was compared for Rb.", "limits": "There is no silicon channel, gate metal or fixed charge, and the layer was put at the interface by hand. The potentials have no explicit long-range electrostatics. PET-MAD's energies favour large dipoles more than r²SCAN's do, so it probably exaggerates differences between layers. The slab's free faces can set its gap. The melt's height is fixed by an assumed volume for each oxide, which the added thickness mostly repeats.", "note": "This is one small glass. Its step scatters from glass to glass by 0.6 to 1.2 V, depending on the layer, so only the mean of many is a prediction. A state's shares are as the DFT code divides it among the atoms, and another division would give other shares.", "zero_of_the_shifts": "The blank only adds HfO₂ to HfO₂, which should shift nothing, yet its vacuum step lies 0.26 ± 0.05 V from that of the stack with no layer, for an unknown cause. So the zero of these shifts is unsure by about that much, and those from the blank were mostly more negative than the measured ones.", "threshold_shift_of_all_cells_V": {"mean": -1.514, "standard_error": 0.102, "cells": 122, "mean_from_the_stack_with_no_layer": -1.242}, "r2SCAN": {"vacuum_step_hafnia_less_silica_eV": 0.332, "slab_gap_eV": 3.716, "highest_filled_state_shares": {"O": 0.96, "Si": 0.0, "Hf": 0.04, "Rb": 0.0, "Ta": 0.0}, "lowest_empty_state_shares": {"O": 0.67, "Si": 0.3, "Hf": 0.0, "Rb": 0.02, "Ta": 0.0}, "threshold_shift_V": -2.238, "largest_force_left_eV_per_angstrom": 0.1, "dopants": {"Rb": {"effective_coordination_number": 6.07, "oxygen_bond_angstrom": 2.951, "share_of_its_oxygens_on_Si": 0.57, "share_of_its_oxygens_on_Hf": 0.57}, "Ta": {"effective_coordination_number": 4.33, "oxygen_bond_angstrom": 1.909, "share_of_its_oxygens_on_Si": 0.2, "share_of_its_oxygens_on_Hf": 0.8}}, "Si_O_Si_bridges": 44, "oxygens_on_one_Si": 8, "O_O_bonds": 0}, "structure_from_the_learned_potentials": {"cell_angstrom": [10.5, 10.5, 30.0], "elements": "O O O O O Si O Si O O O O Si O Si O Si O Si O O O O Si O Si Si Si O Si O O O Si O Si Si O Si Si O O Si O O Si O Si O O O O O O O Si Si O O O O Si O O O O O O Si O O Si O Hf O O O O Hf Hf O O Hf O O Hf O O Hf O Hf O O O O O Hf O Hf O O O O O O O Hf O O O Hf Hf Hf O O Hf O Hf Hf O O O Hf Hf Hf O O O O O O Hf Hf Hf O O Hf O O O O O O Hf Rb O O O Rb O Rb Rb O O Ta Rb Ta Rb O O", "tags": "0001011101010110011000000001011011100000001011011100110001011111101111011222212112112211212122221211222212212112211212122211112221121112111112121111111111111111", "positions_angstrom": [[1.98, 3.914, 8.114], [7.871, 2.614, 8.232], [5.545, 5.747, 6.736], [4.427, 7.226, 9.898], [4.013, 0.08, 6.156], [2.532, 2.213, 11.455], [3.765, 4.938, 10.596], [1.308, 5.084, 11.683], [9.98, 6.447, 5.354], [6.276, 3.428, 13.241], [4.756, 4.007, 8.504], [3.098, 7.31, 16.086], [0.583, 4.335, 8.844], [5.843, 9.151, 10.712], [4.457, 9.228, 11.599], [0.914, 9.46, 9.093], [7.845, 2.907, 6.617], [1.697, 3.523, 11.838], [2.122, 10.441, 9.706], [8.814, 4.104, 6.096], [8.344, 1.584, 5.782], [6.611, 7.559, 8.413], [1.002, 4.284, 5.7], [5.262, 9.753, 6.772], [1.362, 9.98, 6.58], [8.335, 0.04, 6.304], [10.143, 5.045, 6.195], [1.654, 0.524, 15.609], [5.351, 8.254, 6.148], [6.498, 4.492, 12.046], [2.99, 0.046, 14.762], [2.798, 0.661, 8.408], [0.1, 5.38, 12.741], [6.037, 2.981, 14.805], [3.075, 1.786, 12.916], [9.176, 7.733, 5.993], [5.084, 4.227, 6.934], [10.095, 8.07, 7.289], [2.203, 3.553, 6.526], [0.196, 9.522, 7.645], [6.27, 3.27, 6.366], [4.989, 9.603, 8.359], [4.023, 0.826, 13.778], [9.394, 0.018, 7.559], [8.69, 1.153, 10.437], [4.639, 3.735, 10.05], [2.123, 1.965, 6.221], [4.066, 6.386, 11.368], [5.128, 1.58, 14.641], [6.147, 3.699, 10.669], [6.756, 10.362, 6.643], [8.835, 9.25, 5.375], [4.148, 7.834, 12.33], [5.235, 4.064, 15.606], [10.26, 2.956, 9.016], [2.582, 0.539, 6.808], [6.294, 7.138, 6.866], [3.185, 9.652, 10.655], [7.734, 7.048, 6.185], [5.491, 5.78, 12.141], [9.401, 3.146, 13.638], [9.184, 4.7, 13.29], [8.061, 4.921, 12.091], [2.452, 6.181, 12.046], [1.586, 1.11, 10.715], [10.331, 5.324, 7.797], [4.776, 10.3, 12.776], [0.744, 5.204, 10.172], [8.95, 2.095, 9.284], [3.824, 2.399, 10.486], [3.7, 4.014, 6.118], [5.477, 8.344, 9.323], [2.982, 10.222, 18.716], [1.748, 7.465, 23.118], [5.246, 0.782, 24.646], [10.498, 1.095, 22.819], [5.245, 3.589, 24.584], [8.822, 4.946, 20.732], [8.749, 2.215, 23.113], [6.985, 8.716, 17.34], [0.061, 2.548, 18.986], [1.746, 0.782, 24.641], [1.797, 1.415, 18.723], [1.492, 9.586, 16.454], [5.25, 8.842, 24.592], [5.249, 7.466, 23.122], [7.674, 6.623, 17.06], [8.702, 5.602, 14.561], [3.499, 10.13, 24.217], [10.434, 7.296, 16.222], [10.5, 10.132, 24.215], [5.216, 2.887, 20.918], [3.498, 1.096, 22.826], [8.748, 6.03, 24.643], [5.243, 6.028, 24.646], [7.002, 8.874, 22.641], [9.429, 2.3, 15.545], [10.498, 6.348, 22.824], [8.885, 1.195, 19.161], [1.692, 8.275, 20.874], [1.746, 6.028, 24.639], [3.498, 6.349, 22.823], [1.744, 3.589, 24.578], [6.997, 6.35, 22.83], [9.492, 0.896, 17.1], [3.491, 3.618, 22.628], [10.495, 4.878, 24.208], [10.098, 4.023, 16.163], [10.498, 8.869, 22.638], [6.61, 5.207, 19.528], [10.478, 3.896, 20.487], [3.494, 4.879, 24.21], [5.247, 2.214, 23.117], [9.673, 5.41, 18.314], [3.602, 7.733, 18.742], [6.999, 10.132, 24.222], [5.168, 10.275, 20.421], [1.747, 2.214, 23.11], [6.828, 9.26, 20.55], [1.751, 8.84, 24.587], [8.746, 3.59, 24.582], [10.493, 3.62, 22.625], [10.028, 9.325, 17.134], [3.256, 3.55, 20.55], [10.283, 8.931, 20.476], [1.983, 1.654, 16.697], [6.996, 3.623, 22.631], [6.998, 1.1, 22.832], [8.75, 8.841, 24.595], [7.432, 2.4, 15.421], [0.354, 0.909, 14.761], [6.996, 4.88, 24.215], [7.103, 3.589, 20.479], [3.661, 8.913, 20.458], [8.734, 7.624, 20.999], [8.753, 0.783, 24.643], [8.226, 6.379, 19.376], [1.744, 4.838, 20.46], [1.868, 2.157, 20.91], [3.191, 2.871, 18.717], [8.697, 10.262, 20.698], [3.506, 8.872, 22.636], [5.207, 7.784, 21.082], [8.749, 7.468, 23.123], [4.668, 5.405, 17.85], [9.527, 8.166, 18.666], [6.762, 7.852, 19.117], [5.125, 9.132, 16.695], [1.383, 7.953, 13.862], [0.28, 10.366, 19.056], [5.312, 1.469, 17.708], [5.79, 6.788, 14.654], [8.865, 2.398, 20.995], [7.395, 10.248, 18.526], [9.342, 5.842, 16.465], [7.717, 0.575, 12.77], [3.335, 8.705, 17.207], [2.392, 4.247, 15.42], [7.468, 2.526, 18.846], [8.391, 9.161, 16.041]]}, "structure_after_r2SCAN": {"cell_angstrom": [10.5, 10.5, 30.0], "elements": "O O O O O Si O Si O O O O Si O Si O Si O Si O O O O Si O Si Si Si O Si O O O Si O Si Si O Si Si O O Si O O Si O Si O O O O O O O Si Si O O O O Si O O O O O O Si O O Si O Hf O O O O Hf Hf O O Hf O O Hf O O Hf O Hf O O O O O Hf O Hf O O O O O O O Hf O O O Hf Hf Hf O O Hf O Hf Hf O O O Hf Hf Hf O O O O O O Hf Hf Hf O O Hf O O O O O O Hf Rb O O O Rb O Rb Rb O O Ta Rb Ta Rb O O", "tags": "0001011101010110011000000001011011100000001011011100110001011111101111011222212112112211212122221211222212212112211212122211112221121112111112121111111111111111", "positions_angstrom": [[1.98, 3.914, 8.114], [7.871, 2.614, 8.232], [5.545, 5.747, 6.736], [4.401, 7.245, 9.89], [4.013, 0.08, 6.156], [2.483, 2.248, 11.45], [3.721, 4.986, 10.571], [1.246, 5.115, 11.691], [9.98, 6.447, 5.354], [6.2, 3.491, 13.289], [4.756, 4.007, 8.504], [3.002, 7.456, 16.141], [0.583, 4.335, 8.844], [5.811, 9.168, 10.728], [4.426, 9.267, 11.624], [0.914, 9.46, 9.093], [7.845, 2.907, 6.617], [1.637, 3.552, 11.827], [2.109, 10.464, 9.711], [8.814, 4.104, 6.096], [8.344, 1.584, 5.782], [6.611, 7.559, 8.413], [1.002, 4.284, 5.7], [5.262, 9.753, 6.772], [1.362, 9.98, 6.58], [8.335, 0.04, 6.304], [10.143, 5.045, 6.195], [1.532, 0.635, 15.658], [5.351, 8.254, 6.148], [6.431, 4.552, 12.101], [2.879, 0.153, 14.814], [2.798, 0.661, 8.408], [0.039, 5.429, 12.735], [5.938, 3.05, 14.854], [3.025, 1.805, 12.896], [9.176, 7.733, 5.993], [5.084, 4.227, 6.934], [10.095, 8.07, 7.289], [2.203, 3.553, 6.526], [0.196, 9.522, 7.645], [6.27, 3.27, 6.366], [4.989, 9.603, 8.359], [3.943, 0.868, 13.817], [9.394, 0.018, 7.559], [8.701, 1.172, 10.458], [4.605, 3.778, 10.062], [2.123, 1.965, 6.221], [4.008, 6.42, 11.379], [5.05, 1.641, 14.66], [6.098, 3.759, 10.713], [6.756, 10.362, 6.643], [8.835, 9.25, 5.375], [4.083, 7.869, 12.319], [5.116, 4.138, 15.632], [10.26, 2.956, 9.016], [2.582, 0.539, 6.808], [6.294, 7.138, 6.866], [3.176, 9.699, 10.656], [7.734, 7.048, 6.185], [5.403, 5.82, 12.183], [9.319, 3.251, 13.701], [9.119, 4.804, 13.35], [7.983, 5.013, 12.155], [2.399, 6.207, 12.04], [1.543, 1.14, 10.692], [10.331, 5.324, 7.797], [4.703, 10.315, 12.832], [0.709, 5.22, 10.161], [8.934, 2.135, 9.319], [3.77, 2.447, 10.476], [3.7, 4.014, 6.118], [5.464, 8.346, 9.338], [2.798, 10.372, 18.761], [1.547, 7.688, 23.188], [5.044, 1.004, 24.716], [10.296, 1.318, 22.889], [5.043, 3.812, 24.654], [8.63, 5.14, 20.823], [8.547, 2.437, 23.183], [6.848, 8.882, 17.405], [-0.115, 2.71, 19.045], [1.544, 1.005, 24.711], [1.614, 1.592, 18.793], [1.352, 9.703, 16.493], [5.048, 9.065, 24.662], [5.047, 7.689, 23.192], [7.549, 6.766, 17.087], [8.674, 5.741, 14.602], [3.297, 10.353, 24.287], [10.335, 7.407, 16.339], [10.298, 10.355, 24.285], [5.021, 3.084, 20.982], [3.296, 1.319, 22.896], [8.547, 6.252, 24.713], [5.042, 6.251, 24.715], [6.8, 9.097, 22.71], [9.333, 2.419, 15.62], [10.296, 6.571, 22.893], [8.706, 1.372, 19.238], [1.502, 8.457, 20.947], [1.545, 6.251, 24.709], [3.296, 6.572, 22.893], [1.543, 3.812, 24.648], [6.796, 6.572, 22.9], [9.368, 1.042, 17.163], [3.29, 3.841, 22.698], [10.294, 5.101, 24.278], [9.974, 4.135, 16.256], [10.296, 9.092, 22.707], [6.444, 5.365, 19.549], [10.279, 4.082, 20.546], [3.292, 5.102, 24.279], [5.045, 2.437, 23.186], [9.525, 5.544, 18.414], [3.457, 7.881, 18.81], [6.798, 10.355, 24.291], [4.996, 10.44, 20.45], [1.545, 2.436, 23.18], [6.648, 9.419, 20.611], [1.549, 9.063, 24.657], [8.545, 3.813, 24.652], [10.291, 3.843, 22.695], [9.898, 9.458, 17.224], [3.057, 3.738, 20.615], [10.09, 9.116, 20.555], [1.847, 1.768, 16.746], [6.794, 3.846, 22.7], [6.796, 1.322, 22.902], [8.548, 9.064, 24.665], [7.333, 2.494, 15.478], [0.241, 1.019, 14.796], [6.794, 5.102, 24.284], [6.908, 3.767, 20.544], [3.475, 9.086, 20.522], [8.516, 7.826, 21.064], [8.551, 1.006, 24.713], [8.058, 6.543, 19.453], [1.541, 5.014, 20.511], [1.682, 2.338, 20.968], [3.004, 3.053, 18.776], [8.516, 10.447, 20.767], [3.305, 9.095, 22.706], [5.016, 7.966, 21.134], [8.547, 7.691, 23.193], [4.514, 5.542, 17.873], [9.367, 8.31, 18.743], [6.595, 8.008, 19.159], [4.986, 9.3, 16.77], [1.277, 8.005, 13.95], [0.12, 10.523, 19.135], [5.126, 1.618, 17.797], [5.683, 6.855, 14.732], [8.682, 2.594, 21.053], [7.254, 10.406, 18.571], [9.225, 5.969, 16.568], [7.7, 0.717, 12.846], [3.204, 8.852, 17.277], [2.277, 4.346, 15.538], [7.274, 2.68, 18.92], [8.282, 9.292, 16.109]]}, "run_times": ["melt and quench of 2 cells with the learned potential PET-MAD, 64 runs (160 atoms): 2,483 to 6,581 s each on 4 vCPUs (AMD EPYC, Intel Xeon).", "r²SCAN relaxation, 122 runs (160 atoms): 119 to 1,539 s each on 16 vCPUs (AMD EPYC, Intel Xeon).", "HSE06 single point, 3 runs (160 atoms): 380 to 467 s each on 16 vCPUs (AMD EPYC)."]}